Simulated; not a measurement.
{"formula": "BiScO4", "space_group": "Cmmm", "property": "point defect", "of": {"defect": "F on O's site", "site": ["O", "4g", 0.3059, 0, 0]}, "method": {"name": "r²SCAN supercell at one k-point, searched from several starting structures in PBEsol, corrected for its size, and set against HSE06's band edges", "program": "VASP 6.6.1, with our DFT code for the band edges and the permittivity, and pydefect 0.10.1 for the correction", "known_error": "Twenty donors' levels were 0.15 eV from measured ones on average, but the seven deeper than 0.1 eV were 0.4 off and the worst 1.4; formation energies were 0.5 eV off for Schottky and Frenkel pairs, nearly all in halides, and a like calculation of neutral oxygen vacancies was 0.8 eV off."}, "notes": ["Charges from +1 to −1 were calculated, in a supercell of 72 atoms whose images lie 9.7 Å apart. There, at one mean-value k-point, away from Γ, VASP relaxed eleven defect structures with PBEsol, and then, with r²SCAN, the best at each charge that the defect held. A relaxation stops, often at its first step in the second functional, once it is predicted to gain under 4 meV more in the first or 8 meV in the second, and that gain is counted. One that runs out of steps may have up to 50 meV left. The size correction (after Kumagai and Oba) uses a static permittivity of 16.5 to 17.6 by axis. Of two sites it is on the one that is lowest at a charge of +1, by 0.31 eV in PBEsol. Its other charges were started only there, and on another site its levels may differ.", "Only the nearest neighbours are listed, so longer bonds may be left out."], "caution": "Some of these results are doubtful; see the notes after them.", "values": {"host_band_gap_eV": 1.75, "stable_charges": [1, 0], "transition_levels": [{"charges": "+1/0", "above_valence_band_eV": 1.74, "below_conduction_band_eV": 0.01, "kind": "shallow donor"}], "formation_energy_with_fermi_level_at_valence_band_top_eV": {"+1": -1.11, "0": 0.63}, "formation_energy_with_fermi_level_in_mid_gap_eV": -0.23, "growth_for_these_energies": {"chemical_potentials_from_elements_at_0_K_eV": {"F": -2.59, "O": 0.0}, "in_equilibrium_with": ["the phases into which the crystal would decompose, in its place", "solid Sc₂O₃ from the Materials Project", "solid ScOF from the Materials Project"]}}, "structure": {"cell": {"a": 6.735, "b": 6.992, "c": 3.282}, "sites": [["Bi", "2a", 0, 0, 0], ["Sc", "2c", 0.5, 0, 0.5], ["O", "4g", 0.3059, 0, 0], ["O", "4j", 0, 0.1952, 0.5]], "relaxed_in": "r²SCAN", "starting_structure": "a calculated one from the Alexandria database"}, "ground_state": {"method": "r²SCAN", "program": "our DFT code", "energy_above_hull_meV_per_atom": 22, "magnetic_order": "none"}, "notes_on_the_results": {"notes": ["Aligned by the mean electrostatic potential, HSE06's valence-band top lies 0.81 eV below r²SCAN's, and its conduction-band bottom 0.26 eV above r²SCAN's, whose gap is 0.67 eV with the supercell's settings. These values leave out spin–orbit coupling, which widens the ground state's gap by 0.04 eV. Unless it is said below, a deep level stays put while those edges move, so its depth changes by that edge's shift.", "The level (+1/0) is shallow: no deeper state of its electron was found by a search that began in PBEsol, and a hydrogen-like model with a calculated band mass of 0.26 free-electron masses binds it by roughly 0.013 eV.", "At a charge of +1, it has 2 Sc at 2.19 Å, 1 Bi at 2.23 Å and 1 O at 2.57 Å, where O had 1 Bi at 2.06 Å, 2 Sc at 2.10 Å and 1 O at 2.62 Å.", "By these energies the crystal can't form from O₂ at 1000 K and 1 bar (−1.10 eV for O), so, of the growths that its competing phases allow, the one that needs the least of that gas is taken, whether or not it is the best. These energies put the crystal 20 meV per atom above its competing phases of other formulas, which is within the functional's error, so it is taken as level with them, which narrows the chemical potentials' range or fixes them.", "With the Fermi level at the valence-band top, the formation energy is 2.90 eV at a charge of −1. By these runs that charge is never stable, and in a larger cell the defect may not keep it.", "With the Fermi level less than 1.11 eV above the valence-band top its energy is below zero, so it would form until it had pushed the Fermi level back.", "The remaining notes are on the crystal's structure and ground state.", "At its size, the gap in r²SCAN is typically 20 to 40% too narrow, by our tests, and can be under half the real one."]}, "run_times": {"this_property": ["Our DFT code, r²SCAN single point (6 atoms, 128 k-points): 5 s on 4 vCPUs (AMD EPYC).", "Our DFT code, HSE06 single point with band energies (6 atoms, 216 k-points, bands at 1 k-point): 31 s on 16 vCPUs (AMD EPYC).", "Our DFT code, r²SCAN single point with band energies (6 atoms, 216 k-points, bands at 4 k-points): 6 s on 4 vCPUs (AMD EPYC).", "Our DFT code, r²SCAN DFPT Γ-point phonons, permittivity and Born charges with their ground state (6 atoms, 512 k-points, further k-points of its own for the field's response): 42 s on 16 vCPUs (AMD EPYC).", "pydefect, finite-size charge corrections, 14 runs: 2 to 3 s each on 4 vCPUs (AMD EPYC), summing to 29 s.", "Its runs, timed or not, include those on the perfect crystal, and any on an element, but not those behind its hull of competing phases."]}}